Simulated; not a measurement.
{"what": "The least recoil energy that knocks F off a surface, as in sputtering and in the ion step of plasma atomic layer etching", "surface": "α-cristobalite SiO₂(101) with 4.9 single silanols per nm², then modified (added HF: 8 in the cell, or 4.9 per nm²)", "kick": "It's given to the F atom, along the outward normal.", "series": "Other records change the material, its ending, the modifier, its coverage, the kicked atoms or the angle.", "method": "Born–Oppenheimer molecular dynamics in plane-wave PAW DFT, with r²SCAN in VASP, a cutoff of 400 eV and no dipole correction. It has Γ alone, Gaussian smearing of 0.08 eV, whose free energy it follows, and the PAW files F, H, O and Si.", "search": "The kicked atoms are given one common velocity, and the rest start still, at 0 K. Velocity Verlet moves them on VASP's forces, with no thermostat and a time step that keeps each move under about 0.1 Å. As bonds stretch, the electrons are solved again from spin-polarised starts, and a lower state is taken. A trial near the threshold then goes back to about where that state became the lower. The energy that it still gains is added to the outward motion of the kicked atoms and their ligands. A trial ends once the leading atom has turned back, or has come clear, with whatever it carries, by 2.5 Å more than the covalent radii's sum and at least 4 Å, or by 0.8 Å less once it's over the whole slab and pulled by under 0.2 eV/Å. One that does neither in 1.6 ps or 700 steps, or that nears the slab's next image, counts as not leaving. One that is clear counts as leaving if it has energy to spare. That is its kinetic energy along the normal, less the binding that remains and the numerical drift of the total energy, of which a hot molecule, or one with atoms that weren't kicked, is charged only its rise's share. The binding comes from the slab and the fragment calculated apart, each neutral and as it stands. Kicks are tried until one that takes it off and one that doesn't lie within 6%. That assumes that a stronger kick never does less, which can fail where the atom runs into others or can take them with it. Where that seemed likely, a weaker kick was tried too.", "limits": "This is one site and one direction, and counts only the first flight. What leaves is taken to be neutral, and the electrons stay in their lowest state that was found. Their total spin is free to change, which a real flight may be too quick for, and would then cost more. There are no vibrations, which would spread the threshold, and no spin–orbit coupling, which would lower it for a heavy open-shell atom. It isn't the ion energy at which sputtering begins, since an ion passes on only part of its energy, and that has to be turned outwards.", "check_against_measurements": "Three thresholds in r²SCAN were checked against electron-beam damage. A threshold's largest part is the energy to free an atom, which was checked by 24 elements' cohesive energies, without zero-point or spin–orbit terms. In r²SCAN those are a mean of 0.36 eV (6%) off, and the differences between elements 0.51 eV (25%), of which 94% have the right sign. The three thresholds meet the marks that were set beforehand, and those differences miss theirs, of 20%. Neither check has a surface of this sort, so it's unchecked.", "slab": "F₈H₂₄O₆₄Si₃₂, over 163 Å². The slab was cut from the bulk crystal, with two sheets of tetrahedra. Its lowest layers are held at the bulk's places, and their cut bonds are capped with H. Its top was annealed with the learned potential PET-MAD-S 1.6, and r²SCAN+rVV10 then chose among several forms. The modified layer is the lowest, in r²SCAN+rVV10 in our DFT code, of those that learned potentials proposed after 19,798 trial structures. A plasma leaves a layer that is less ordered, and often thicker. Its lattice is r²SCAN+rVV10's, from our DFT code. Its free atoms were relaxed in r²SCAN in VASP, to a largest force of 0.04 eV/Å.", "threshold_in_r²SCAN": {"eV": 3.51, "between_eV": [3.42, 3.608], "found": "where the spare energy vanishes, by interpolation", "the_F_leaves_just_above_it_as": "HF"}, "the_kicked_atoms": {"about": "In r²SCAN, before the kick. Bonds are judged by distance, up to 1.25 times the covalent radii's sum, but none is counted between a compound's cations, and only one for an H on a non-metal. Bader's charges scatter by about 0.1 e between like atoms.", "kicked_mass_Da": 19.0, "depth_of_the_F_under_the_highest_atom_Å": 1.97, "bonds_to_the_rest_Å": "none", "nearest_contact": "F–H, at 1.32 Å. With no bond by that rule, it may still be held by its charge or by hydrogen bonds.", "in_the_way": "Going straight, a kicked F would pass 0.74 Å from H 113. They're 1.32 Å apart at rest, and their covalent radii sum to 0.88. That atom is carried off too.", "Bader_charges_e": {"the_kicked_F": -0.8}, "the_slab's_gap_on_these_k_points_eV": 5.78}, "frozen_removal_energy": {"about": "The energy to take the kicked atoms far away with every atom frozen, theirs and the slab's, as single points on the r²SCAN structure. The slab and the free atoms are each neutral, and each the lowest that a few starting spins led to. The other methods start from r²SCAN's electronic states, and only rVV10 has long-range dispersion. Nothing relaxes, so it's more than a desorption energy.", "eV": {"r²SCAN": 6.97, "r²SCAN+rVV10": 6.99, "PBEsol": 7.32, "RPBE": 6.69, "HSE06": 6.91}, "the_methods": "agree that it costs energy", "spread_eV": 0.63, "spread_%_of_r²SCAN's": 9.1, "moments_in_r²SCAN_μB": {"free F": 1, "the slab that is left": 1.0}}, "trials_in_r²SCAN": [{"kick_eV": 3.42, "outcome": "HF comes clear, but would fall back", "after_fs": 474, "steps_calculated": 623, "highest_rise_Å": 9.42, "binding_that_remains_eV": 0.08, "spare_eV": -0.28, "drift_of_the_total_energy_%_of_the_kick": 51.5}, {"kick_eV": 3.608, "outcome": "HF leaves", "after_fs": 177, "steps_calculated": 196, "highest_rise_Å": 5.64, "binding_that_remains_eV": 0.17, "spare_eV": 0.28, "drift_of_the_total_energy_%_of_the_kick": 14.5}, {"kick_eV": 3.806, "outcome": "HF leaves", "after_fs": 190, "steps_calculated": 226, "highest_rise_Å": 6.21, "binding_that_remains_eV": 0.14, "spare_eV": 0.3, "drift_of_the_total_energy_%_of_the_kick": 15.4}, {"kick_eV": 6.344, "outcome": "HF leaves", "after_fs": 94, "steps_calculated": 110, "highest_rise_Å": 4.53, "kinetic_energy_along_the_normal_eV": 2.01, "binding_that_remains_eV": 0.09, "spare_eV": 1.78, "drift_of_the_total_energy_%_of_the_kick": 4.9}, {"kick_eV": 10.06, "outcome": "HF leaves", "after_fs": 57, "steps_calculated": 63, "highest_rise_Å": 3.91, "kinetic_energy_along_the_normal_eV": 4.02, "binding_that_remains_eV": 0.06, "spare_eV": 3.9, "drift_of_the_total_energy_%_of_the_kick": 0.8}], "the_slowest_flight_that_left": {"about": "In r²SCAN, after the kick of 3.608 eV. The rise, the kinetic energy and the pull are along the normal, for the centre of mass of the kicked atoms with any ligands that hung on them, less any that have broken away. Their moment is that within the PAW spheres, which hold only part of it.", "columns": ["fs", "rise_Å", "kinetic_energy_eV", "the_cell's_potential_energy_eV", "pull_back_eV_per_Å", "moment_μB"], "rows": [[8.79, 0.5, 2.38, 0.92, 4.99, 0.0], [23.79, 1.03, 0.86, -0.27, 0.0], [39.16, 1.53, 1.22, 1.04, 0.51, 0.0], [53.6, 2.01, 1.06, 1.77, 4.68, 0.0], [68.94, 2.53, 1.08, 1.7, -0.53, 0.0], [84.17, 3.03, 1.07, 1.98, -0.65, 0.0], [98.86, 3.51, 0.9, 1.97, 0.88, 0.0], [115.78, 4.01, 0.78, 1.55, -0.15, 0.0], [133.27, 4.51, 0.86, 1.89, -1.14, 0.0], [151.78, 5.01, 0.73, 2.13, -2.58, 0.0], [172.07, 5.51, 0.59, 2.43, 0.68, 0.0]], "hardest_pull_eV_per_Å": 4.99, "at_a_rise_of_Å": 0.5, "as_HF_comes_clear": {"angle_from_the_normal_deg": 13, "kinetic_energy_of_its_sideways_motion_eV": 0.03, "kinetic_energy_of_its_rotation_and_vibration_eV": 0.22, "kinetic_energy_of_the_slab_eV": 0.75, "largest_move_of_an_atom_of_the_slab_Å": 2.54}}, "least_energy_of_a_particle_that_could_give_the_kick": {"about": "By the kinematics of one elastic head-on collision, from the r²SCAN threshold. They hold only for one direct hit from behind the atom, as by an electron that has crossed a thin foil, and aren't thresholds for a plasma's ions.", "an_ion_eV": {"He": 6.11, "Ne": 3.52, "Ar": 4.02, "Kr": 5.83, "Xe": 7.96}, "an_electron_keV": 29.6}, "tests_of_the_method": {"The frozen removal energy in r²SCAN on a shifted 2×2 mesh": {"eV": 6.98, "difference_eV": 0.01, "difference_%": 0.2}}, "structure": {"about": "In Å, with atoms counted from 0.", "cell": [[12.857, 0.0, 0.0], [-2.052, 12.692, 0.0], [0.0, 0.0, 25.8]], "symbols": ["O", "O", "O", "O", "Si", "Si", "Si", "Si", "O", "O", "O", "O", "Si", "Si", "Si", "Si", "O", "O", "O", "O", "O", "O", "O", "O", "Si", "Si", "Si", "Si", "O", "O", "O", "O", "H", "H", "H", "H", "H", "H", "H", "H", "Si", "Si", "O", "O", "O", "O", "O", "O", "O", "O", "Si", "Si", "O", "O", "Si", "Si", "O", "O", "O", "O", "Si", "Si", "O", "O", "Si", "Si", "O", "O", "O", "O", "O", "O", "Si", "Si", "O", "O", "O", "O", "O", "O", "O", "O", "Si", "Si", "O", "O", "Si", "Si", "O", "O", "O", "O", "Si", "Si", "O", "O", "Si", "Si", "O", "O", "O", "O", "O", "O", "H", "F", "H", "H", "H", "H", "H", "F", "H", "H", "H", "F", "H", "F", "F", "H", "H", "H", "H", "F", "H", "F", "H", "F"], "positions": [[7.535, 10.621, 3.332], [5.86, 1.102, 3.332], [11.262, 7.448, 3.332], [2.133, 4.275, 3.332], [8.264, 12.061, 3.355], [6.589, 2.542, 3.355], [-0.866, 8.888, 3.355], [2.862, 5.715, 3.355], [9.266, 0.518, 3.774], [5.539, 3.691, 3.774], [10.942, 10.037, 3.774], [1.812, 6.864, 3.774], [3.929, 9.813, 3.843], [2.254, 0.294, 3.843], [7.656, 6.64, 3.843], [11.383, 3.467, 3.843], [5.402, 9.162, 3.898], [1.675, 12.335, 3.898], [9.129, 5.989, 3.898], [0.0, 2.816, 3.898], [4.058, 11.358, 4.29], [2.383, 1.84, 4.29], [7.785, 8.186, 4.29], [11.512, 5.013, 4.29], [6.907, 9.536, 4.345], [5.232, 0.017, 4.345], [10.634, 6.363, 4.345], [1.505, 3.19, 4.345], [9.48, 12.096, 4.414], [7.806, 2.577, 4.414], [0.351, 8.923, 4.414], [4.078, 5.75, 4.414], [8.755, 12.333, 2.0], [7.08, 2.814, 2.0], [-0.375, 9.16, 2.0], [3.353, 5.987, 2.0], [3.405, 9.703, 2.474], [1.73, 0.184, 2.474], [7.132, 6.53, 2.474], [10.859, 3.357, 2.474], [9.104, 1.721, 4.848], [5.375, 4.893, 4.849], [2.953, 9.022, 4.867], [-0.774, 12.195, 4.867], [6.921, 10.158, 5.839], [5.254, 0.627, 5.84], [8.918, 1.145, 6.346], [5.159, 4.325, 6.34], [5.69, 8.394, 7.318], [1.91, 11.604, 7.337], [6.383, 9.851, 7.328], [4.694, 0.357, 7.325], [5.314, 10.974, 7.781], [3.648, 1.497, 7.749], [9.5, 1.263, 7.849], [5.77, 4.42, 7.837], [10.979, 0.625, 7.941], [7.256, 3.791, 7.839], [2.194, 9.165, 8.3], [-1.542, 12.34, 8.312], [5.052, 7.314, 8.334], [1.32, 10.506, 8.347], [7.604, 9.91, 8.381], [5.913, 0.365, 8.386], [5.161, 12.215, 8.803], [3.488, 2.69, 8.849], [8.536, 0.424, 8.827], [4.826, 3.586, 8.822], [3.873, 5.751, 10.872], [1.213, 14.13, 13.77], [4.193, 3.853, 13.823], [3.169, 2.104, 10.31], [3.703, -4.626, 4.848], [-0.023, -1.452, 4.848], [-2.448, 2.674, 4.867], [-6.175, 5.845, 4.865], [1.516, 3.802, 5.841], [-0.161, -5.724, 5.846], [3.507, -5.195, 6.347], [-0.197, -2.025, 6.35], [0.251, 2.096, 7.37], [-3.448, 5.243, 7.385], [0.998, 3.533, 7.342], [-0.683, -6.002, 7.348], [-0.056, 4.677, 7.773], [-1.733, -4.857, 7.783], [4.119, -5.073, 7.84], [0.381, -1.897, 7.855], [5.596, -5.703, 7.899], [1.853, -2.546, 7.976], [-3.244, 2.798, 8.336], [-6.946, 5.962, 8.312], [-0.369, 0.989, 8.348], [-4.123, 4.145, 8.351], [2.216, 3.574, 8.389], [0.549, -5.937, 8.388], [-0.213, 5.896, 8.816], [-1.907, -3.632, 8.817], [3.144, -5.863, 8.844], [-0.608, -2.688, 8.844], [6.863, 2.064, 11.072], [-10.692, 5.039, 12.866], [4.806, 0.565, 11.603], [-9.586, -10.179, 12.14], [-8.98, -10.306, 11.374], [5.602, 4.094, 11.907], [-9.204, -8.402, 12.587], [2.606, 5.369, 12.046], [7.682, 1.987, 11.575], [4.589, 5.127, 11.164], [0.357, 14.298, 13.329], [1.411, 11.1, 9.819], [3.346, 4.378, 13.524], [4.882, 3.942, 12.998], [4.202, 6.628, 11.104], [5.12, 7.992, 9.77], [3.892, 2.882, 13.879], [-0.437, 5.323, 10.267], [-2.129, -4.181, 10.275], [-10.455, -10.463, 11.831], [6.433, 2.924, 11.372], [5.69, 1.028, 11.451], [1.76, 13.655, 13.112], [-4.152, 4.726, 9.82], [3.809, 1.476, 10.772], [4.933, 11.651, 10.265], [4.893, -0.341, 11.279], [-0.346, 1.561, 9.833]], "held_atoms": [0, 1, 2, 3, 4, 5, 6, 7, 8, 9, 10, 11, 12, 13, 14, 15, 16, 17, 18, 19, 20, 21, 22, 23, 24, 25, 26, 27, 28, 29, 30, 31, 32, 33, 34, 35, 36, 37, 38, 39], "kicked_atoms": [105], "direction_of_the_kick": [0, 0, 1], "moves_of_over_0.2_Å_by_the_end_of_the_trial_at_3.608_eV": {"O 68": [0.48, -0.44, 0.66], "O 69": [-0.66, -0.08, 0.64], "O 70": [-0.96, -0.24, 1.95], "O 100": [-0.35, 0.94, 1.87], "O 101": [-0.11, 0.0, 0.62], "O 102": [0.23, 0.39, 0.18], "F 105": [1.17, -0.47, 5.64], "H 106": [0.07, -0.07, 0.52], "H 107": [0.14, -0.09, 0.82], "H 108": [-0.31, 1.22, 0.99], "H 109": [0.09, -0.7, 0.61], "H 110": [-0.4, 0.12, 0.4], "H 112": [-0.57, -0.29, 1.57], "H 113": [1.1, -0.46, 4.51], "H 114": [0.8, -0.72, 0.82], "H 116": [-0.77, -0.19, 1.61], "H 120": [0.21, 0.15, 2.52], "H 121": [-0.02, 0.58, 0.73], "H 122": [-0.57, -0.15, 0.81], "H 124": [0.1, 0.18, 0.08], "H 126": [0.65, 0.58, 0.1]}}, "notes_on_the_results": {"doubts": ["The F is an ion on the surface, by its Bader charge, and what leaves is taken to be neutral. Unless a proton moves, much of the threshold is the cost of moving an electron."]}, "run_times": ["r²SCAN relaxation in VASP (128 atoms): 1,351 s on 32 vCPUs (AMD EPYC).", "single point in VASP (r²SCAN), 10 runs (123 to 128 atoms): 71 to 414 s each on 32 vCPUs (AMD EPYC, Intel Xeon).", "single points of a free atom or molecule in VASP, in several spin states (r²SCAN), 7 runs (1 to 5 atoms): 32 to 71 s each on 16 vCPUs (AMD EPYC, Intel Xeon).", "a leg of a r²SCAN trajectory in VASP, 13 runs (128 atoms): 311 to 4,557 s each on 32 vCPUs (AMD EPYC, Intel Xeon).", "single points in VASP (r²SCAN, r²SCAN+rVV10, PBEsol, RPBE), 2 runs (127 to 128 atoms): 164 to 331 s each on 32 vCPUs (AMD EPYC).", "single points of a free atom or molecule in VASP, in several spin states (r²SCAN, r²SCAN+rVV10, PBEsol, RPBE) (1 atoms): 59 s on 16 vCPUs (AMD EPYC).", "r²SCAN single point in VASP, with Bader's charges by critic2 (128 atoms): 141 s on 32 vCPUs (AMD EPYC).", "single points in VASP (r²SCAN, HSE06), 2 runs (127 to 128 atoms): 420 to 1,045 s each on 32 vCPUs (AMD EPYC, Intel Xeon).", "single points of a free atom or molecule in VASP, in several spin states (r²SCAN, HSE06) (1 atoms): 47 s on 16 vCPUs (AMD EPYC)."]}